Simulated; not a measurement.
{"formula": "Sr3FeN3", "space_group": "P6_3/m", "property": "lattice thermal conductivity", "of": {"temperature_K": 600}, "method": {"name": "the phonons' Boltzmann equation with three-phonon, four-phonon and isotope scattering but none by electrons or spins, and wave-like tunnelling between branches, on forces from r²SCAN", "program": "The DFT code, phono3py 4.13 and FourPhonon 1.3, with our own scripts for the force constants", "known_error": "In our test of r²SCAN near 300 K on 7 crystals with such strongly damped phonons, it was typically a factor of 1.4 from the measured value, and mostly too low. None of those was a metal or a magnet, or held hydrogen."}, "notes": ["The crystal is taken as perfectly ordered, and any mixing of its elements on one kind of site, as in a solid solution, would usually lower the conductivity, and greatly if their masses differ widely.", "The conductivity is a mean over directions, for the perfect lattice as it is at 0 K, whether or not that survives to this temperature.", "The force constants were fitted to the forces in 86 randomly displaced supercells, without the long-range forces of Born charges, which need a gap.", "The forces are those of the antiferromagnetic state that was calculated, at 0 K. Heat that the spins carry is left out, and so is their scattering of phonons. That scattering would lower the lattice's part, above all where the spins are disordered.", "In r²SCAN the crystal has no gap, or one of under 0.1 eV. Heat that electrons carry, which is most of a good metal's, is left out, and so is their scattering of phonons. In our test, InAs, InSb and black phosphorus, whose calculated gaps are under 0.1 eV, came within 13% of their measured conductivities. Cu, TiC and θ-TaN came within 15% of the lattice's part in published calculations that have that scattering, but W was 4 times as high. Al was about 2 to 3.5 times as high as published even without it. TiN, HfN, TaC and NbC, which were checked for their high values, were 4 to 9 times as high as published lattice parts.", "The strongest bonds set the cubic forces' share, which says little of a loosely held atom.", "The carriers' medians are weighted by the heat that each mode carries, and that of the free path needn't be the product of the other two. These medians follow whichever modes still carry the heat, so more scattering can raise them.", "Branches are counted from the lowest at each wavevector.", "The phonons' mesh has 539 wavevectors, and a listed mode's share of the heat is that of all its equivalent wavevectors together. The modes nearest Γ also stand for the longer waves that the mesh misses, so their shares, and those of the lowest frequencies, depend on the mesh.", "Tunnelling between branches is in the conductivity, and is left out of the shares of the heat and of the medians.", "The heat capacity and the diffusivity too are the vibrations' alone.", "The supercells' electrons are smeared by 0.2 eV, which weakens any anomaly that comes from the Fermi surface.", "Wavevectors q are in the reciprocal axes of the conventional cell.", "The remaining notes are on the crystal's structure and ground state.", "r²SCAN can give a metal moments that are too large, or that the real one lacks, and can choose the wrong order."], "caution": "Some of these results are doubtful; see the notes after them.", "structure": {"cell": {"a": 7.612, "c": 5.284}, "sites": [["Sr", "6h", 0.3602, 0.0848, 0.25], ["Fe", "2c", "1/3", "2/3", 0.25], ["N", "6h", 0.1171, 0.6887, 0.25]], "relaxed_in": "r²SCAN", "starting_structure": "a calculated one from the Materials Project"}, "values": {"conductivity_W_per_m_K": 2.3, "conductivity_by_axis_W_per_m_K": {"a": 1.9, "b": 1.9, "c": 3.1}, "isotopically_pure_conductivity_W_per_m_K": 2.3, "conductivity_in_100_nm_grains_W_per_m_K": 1.6, "conductivity_by_axis_within_one_100_nm_grain_W_per_m_K": {"a": 1.4, "b": 1.4, "c": 2.2}, "frequency_below_which_heat_is_carried_in_100_nm_grains_cm-1": {"50%": 62, "90%": 133}, "percent_of_heat_by_the_lowest_three_branches_in_100_nm_grains": 70, "lattice_thermal_diffusivity_mm2_per_s": 1.1, "isochoric_heat_capacity_MJ_per_m3_K": 2.08, "heat_carriers": {"median_free_path_nm": 22, "median_speed_km_per_s": 2.7, "median_lifetime_ps": 6.8, "percent_of_heat_capacity_that_carries_half_the_heat": 0.57}, "frequency_below_which_heat_is_carried_cm-1": {"50%": 45, "90%": 120}, "percent_of_heat_by_frequency_cm-1": {"0 to 20": 22, "20 to 40": 21, "40 to 60": 19, "60 to 80": 15, "80 to 100": 8, "100 to 120": 4, "120 to 140": 5, "over 140": 5}, "percent_of_heat_by_branch": {"1": 37, "2": 23, "3": 19, "4": 3, "5": 3, "6": 1, "7 to 42": 14}, "modes_that_carry_the_most_heat": [{"branch": 1, "at": "q = (1/7, 0, 0)", "equivalent_wavevectors": 6, "frequency_cm-1": 20, "speed_km_per_s": 2.7, "lifetime_ps": 110, "percent_of_heat": 13.6}, {"branch": 3, "at": "q = (1/7, 0, 1/11)", "equivalent_wavevectors": 12, "frequency_cm-1": 45, "speed_km_per_s": 4.7, "lifetime_ps": 10, "percent_of_heat": 5.9}, {"branch": 2, "at": "q = (0, 0, 1/11)", "equivalent_wavevectors": 2, "frequency_cm-1": 16, "speed_km_per_s": 2.7, "lifetime_ps": 130, "percent_of_heat": 4.3}, {"branch": 1, "at": "q = (0, 0, 1/11)", "equivalent_wavevectors": 2, "frequency_cm-1": 16, "speed_km_per_s": 2.7, "lifetime_ps": 130, "percent_of_heat": 4.3}, {"branch": 1, "at": "q = (1/7, 0, 1/11)", "equivalent_wavevectors": 12, "frequency_cm-1": 25, "speed_km_per_s": 2.7, "lifetime_ps": 15, "percent_of_heat": 2.8}, {"branch": 1, "at": "q = (1/7, 1/7, 0)", "equivalent_wavevectors": 6, "frequency_cm-1": 34, "speed_km_per_s": 2.7, "lifetime_ps": 27, "percent_of_heat": 2.3}, {"branch": 3, "at": "q = (1/7, 0, 0)", "equivalent_wavevectors": 6, "frequency_cm-1": 33, "speed_km_per_s": 4.4, "lifetime_ps": 7.3, "percent_of_heat": 2.2}, {"branch": 3, "at": "q = (1/7, 0, 2/11)", "equivalent_wavevectors": 12, "frequency_cm-1": 68, "speed_km_per_s": 4.6, "lifetime_ps": 4.7, "percent_of_heat": 2.1}], "heat_capacity_weighted_anharmonic_linewidth_percent_of_frequency": 5.5, "cubic_forces_at_classical_thermal_displacements_percent_of_harmonic": 28, "four_phonon_percent_of_heat_carrying_phonons_scattering": 12, "tunnelling_percent_of_conductivity": 10}, "ground_state": {"method": "r²SCAN", "program": "dft", "energy_above_hull_meV_per_atom": 0, "magnetic_order": "antiferromagnetic"}, "notes_on_the_results": {"notes": ["The conductivity would be 15% higher without four-phonon scattering, and 1% lower in the relaxation-time approximation.", "Our own correction for the longest sound waves, which phono3py's mesh samples poorly, gives 14% of the conductivity.", "The grains' walls are taken to scatter every phonon. The conductivity in grains includes 0.23 W/(m K) of tunnelling, which was calculated again with the walls' scattering added to the modes' widths. The values by axis within one grain include tunnelling.", "Tunnelling isn't calculated again for the mean values without four-phonon scattering and with one isotope of each element, but is held at 0.23 W/(m K).", "By the fitted force constants, the lowest optical mode at Γ is 95 cm⁻¹, moving the atoms mostly perpendicular to c, with 99% of its kinetic energy on Sr; and the lowest mode of the waves that double the cell, at M, is 59 cm⁻¹, moving the atoms mostly perpendicular to c, with 80% of its kinetic energy on Sr and 12% on Fe. A mode can be low because its atoms are heavy, so these shares needn't show which atom is held most loosely.", "At 600 K its phonons are strongly damped. Heat then also shifts their frequencies, which is left out, and can change the value by a third or more.", "A separate calculation of its harmonic spectrum, by frozen waves, found no imaginary mode at its own wavevectors.", "The remaining notes are on the crystal's structure and ground state.", "The ground state's bands, in r²SCAN, touch or overlap only slightly, and that functional can close a real gap."]}, "run_times": {"this_property": ["Drawing of randomly displaced supercells: 2 s on 4 vCPUs (AMD EPYC).", "r²SCAN single point, 90 runs (spin-polarised): from 50 s (42 atoms, 3×3×3 k-mesh) to 6.3 min (70 atoms, 20 k-points) on 16 vCPUs, summing to 3.2 h.", "phono3py and FourPhonon, phonon Boltzmann transport with three-phonon scattering and randomly sampled four-phonon processes, after a fit of force constants to given forces (14 atoms, 539 three-phonon q-points): 2.0 min on 16 vCPUs (AMD EPYC).", "Together these used 51 vCPU-hours."]}}